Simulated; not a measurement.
{"material": "amorphous TiO₂", "defect": "Pd in place of Ti", "method": "These results are calculated by density functional theory, in the hybrid HSE06 unless a key names another functional. The film is modelled by 6 periodic cells, with no surface, which were chosen from 8 for a low energy and a wide gap. First the learned potential PET-MAD-S 1.6 quenched them from the melt at about 50 K/ps, with springs to keep hot anions from pairing. r²SCAN then aged each by keeping whichever of over 100 local disturbances lowered it, and r²SCAN+rVV10 relaxed it to zero stress. Plain r²SCAN then relaxed its atoms once more. Each site is a random Ti atom of a cell. The film only relaxes about the defect, and isn't melted or annealed with it, so an impurity that was there during growth may be bonded otherwise. Our plane-wave PAW DFT code relaxed each charge at fixed volume and spin, first in r²SCAN (500 eV) from distorted starts and from the neighbouring charges' structures, and then in HSE06 (450 eV) from the best of those, at Γ. Spin–orbit coupling and zero-point motion are left out. Charged cells have Kumagai and Oba's correction, and vertical levels that of Gake et al., both in our own code, with the film's dielectric constants from perturbation theory in r²SCAN, at Γ in one to three of its cells.", "known_error": "In our tests, mostly on vacancies, H and main-group guests in oxides and nitrides, a site's thermodynamic level in HSE06 moved by 0.05 eV in VASP at the same structures (root mean square), by 0.2 in a cell four times as large, and by 0.2 with 60% more starts, which moved a mean of six sites by 0.1. Most hardly moved, and a few by 1 eV or more. Those starts moved HSE06's vertical levels by 0.4 eV, and formation energies in both HSE06 and r²SCAN by 0.2, apart from two sites in Si₃N₄. Where we compared them, HSE06's gaps of such cells lay from about 1.5 eV under measured ones (SiO₂ and AlN) to about 1 over (Nb₂O₅), so whether a level near an edge is in a real film's gap isn't settled.", "check_against_measurements": "In HSE06, eleven vertical levels in amorphous oxides were 0.9 eV from measured absorption, photoemission and detrapping energies (root mean square), which misses our bar of 0.6, though an absorption also has the attraction that these leave out. The error in a change was 1.2 eV, against 2.1 for predicting none. HSE06's thermodynamic levels in two silicate glasses failed against redox potentials in melts: under 80% of pairs were in order, and changes were worse than predicting none. A melt compensates each charge and these cells don't, and the errors follow the defect's charge, by about 1 eV for each unit.", "definitions": "A level is the Fermi level at which two relaxed charges are equal in energy, whatever barrier lies between them. A vertical level keeps the atoms of its first charge, and has no attraction between electron and hole. Each method's edges are its own highest filled and lowest empty levels of the same cell with nothing added. They can be tail states, and they and the film's own traps can lie on the miscoordinated atoms that a fast quench leaves. U is the level at which a charge gains an electron less that at which it loses one. It is given only at sites where every carrier is on or beside the defect, and the spin on the Pd changes in both steps with no bond between anions made or broken, so its mean needn't be the difference of the mean levels. A carrier counts as spread if under about half of it lies in a sphere of 15 atoms' volume. So small a cell can't hold a shallow, hydrogen-like state. A state with no unpaired electron is spin-restricted. Each method has its own state of each charge, which is the lowest that it found, except that one with a spread carrier has to be 0.7 eV lower to count, and one with a carrier trapped elsewhere 0.5 eV. Charges that weren't tried can be lower, as the film itself can trap further carriers. A bond is any contact within 0.45 Å of the covalent radii's sum that no third atom bridges at over 80°. Formation energies have the Fermi level at the method's own valence edge, and exchange atoms with fcc Pd and ω-Ti. They leave out what the glass itself gained, where undoing the defect shows a gain. If the Pd held all the change, its formal valence would be the charge plus 4. An atom's spin or share is that in its Voronoi cell.", "charges_tried": ["+1", "0", "−1", "−2", "−3", "−4"], "site": "6 of 6", "place_angstrom": [7.78, 0.33, 3.63], "bonds_of_the_Ti_that_was_there_in_r2scan": "O at 1.82, O at 1.84, O at 1.86, O at 2.05, O at 2.10, O at 2.21 Å", "the_host_cells_atoms_by_number_of_bonds_in_r2scan": {"O": {"2": 15, "3": 45, "4": 12}, "Ti": {"5": 8, "6": 23, "7": 5}}, "structure_before_relaxing_made_from_the_r2scan_host": {"lattice_angstrom": [[10.582, -0.169, -0.152], [-0.168, 10.951, 0.12], [-0.153, 0.122, 10.548]], "positions_angstrom": {"O1": [-0.01, 3.15, 8.22], "O2": [9.37, 5.27, 8.88], "O3": [4.66, -0.02, 1.69], "O4": [3.52, 3.83, 6.7], "O5": [1.16, 2.45, 2.52], "O6": [7.96, 3.39, 7.78], "O7": [9.93, 7.89, 6.51], "O8": [0.43, 7.26, 8.75], "O9": [1.83, 9.92, 9.15], "O10": [1.32, 9.81, 6.56], "O11": [4.61, 10.17, 10.16], "O12": [5.74, 5.97, 4.16], "O13": [5.62, 3.78, 8.56], "O14": [8.03, 3.57, 0.27], "O15": [0.67, 0.61, 4.63], "O16": [9.16, 1.46, 3.09], "O17": [7.42, 1.65, 5.21], "O18": [1.47, 5.74, 0.22], "O19": [4.72, 2.76, 0.78], "O20": [10.18, -0.33, 0.87], "O21": [1.76, 2.77, 5.14], "O22": [5.36, 8.09, 8.54], "O23": [0.26, 4.29, 3.61], "O24": [9.64, 9.71, 8.53], "O25": [5.68, 10.99, 4.35], "O26": [4.63, 3.5, 3.89], "O27": [6.1, 4.71, 1.46], "O28": [6.47, 1.17, 0.17], "O29": [2.71, 4.11, 1.88], "O30": [10.23, 8.82, 3.35], "O31": [8.55, 1.42, 9.38], "O32": [7.33, 10.29, 2.22], "O33": [3.77, 10.02, 7.43], "O34": [6.11, 7.77, 0.71], "O35": [7.59, 6.44, 2.45], "O36": [2.42, 8.8, 2.45], "O37": [0.41, 1.0, 9.59], "O38": [1.6, 11.02, 2.26], "O39": [7.51, 7.66, 5.13], "O40": [1.88, 4.78, 8.23], "O41": [8.64, 7.13, 0.03], "O42": [3.81, 5.35, 9.89], "O43": [2.73, 7.62, 7.74], "O44": [9.64, 6.5, 4.27], "O45": [8.19, 5.31, 6.35], "O46": [0.36, 5.3, 6.32], "O47": [4.0, 1.53, 8.75], "O48": [7.36, 9.68, 10.12], "O49": [9.75, 5.23, 1.09], "O50": [1.84, 1.57, 7.21], "O51": [6.51, 9.68, 6.74], "O52": [2.88, 5.04, 4.55], "O53": [3.11, 10.13, 4.9], "O54": [6.7, 5.86, 9.69], "O55": [5.56, 5.92, 6.8], "O56": [6.58, 1.99, 2.82], "O57": [8.51, 10.13, 4.84], "O58": [3.34, 1.38, 3.77], "O59": [4.65, 8.32, 5.73], "O60": [1.79, 7.45, 5.09], "O61": [7.66, 7.31, 7.89], "O62": [5.93, 3.48, 5.94], "O63": [0.57, 8.12, 0.8], "O64": [5.29, 8.68, 2.81], "O65": [2.96, 7.82, 10.3], "O66": [0.15, 3.09, 0.41], "O67": [2.66, 1.29, 0.13], "O68": [7.97, 4.11, 4.16], "O69": [9.87, 2.75, 5.64], "O70": [4.68, 1.25, 6.09], "O71": [1.31, 6.26, 2.64], "O72": [4.0, 6.35, 1.9], "Ti73": [6.78, 5.05, 8.0], "Ti74": [7.83, 5.43, 0.76], "Ti75": [2.17, 0.76, 5.47], "Ti76": [6.95, 7.91, 9.56], "Ti77": [10.16, 6.58, 10.28], "Ti78": [2.37, 7.3, 1.41], "Ti79": [5.65, 1.98, 4.56], "Ti80": [6.58, 2.72, 1.18], "Ti81": [0.74, 4.36, 1.75], "Ti82": [4.63, 4.91, 5.28], "Ti83": [11.09, 9.3, 1.92], "Ti84": [7.84, 5.87, 4.22], "Ti85": [0.95, 1.36, 0.87], "Ti86": [4.27, 4.63, 0.94], "Ti87": [-0.04, 2.32, 4.13], "Ti88": [3.79, 9.01, 8.99], "Ti89": [0.86, 6.01, 4.39], "Ti90": [5.02, 10.27, 5.98], "Ti91": [4.69, 2.73, 7.41], "Ti92": [8.13, 3.26, 5.85], "Ti93": [9.2, 3.14, 9.23], "Ti94": [3.24, 10.59, 3.04], "Ti95": [9.7, 6.07, 7.18], "Ti96": [6.29, 7.83, 6.63], "Ti97": [2.78, 3.29, 3.62], "Ti98": [9.21, 8.47, 4.88], "Ti99": [4.68, 1.02, -0.04], "Ti100": [2.35, 6.23, 9.11], "Ti101": [1.21, 3.59, 6.98], "Ti102": [0.48, 9.05, 8.02], "Ti103": [9.09, -0.21, 9.76], "Ti104": [2.06, 0.79, 8.9], "Ti105": [2.75, 8.54, 6.1], "Ti106": [5.65, 6.99, 2.47], "Ti107": [5.99, 9.63, 1.24], "Pd108": [7.78, 0.33, 3.63]}}, "gap_in_hse06_ev": 4.19, "gap_in_r2scan_ev": 2.93, "levels": [{"charges": "+1/0", "above_valence_edge_in_hse06_ev": 1.15, "below_conduction_edge_in_hse06_ev": 3.03, "above_valence_edge_in_r2scan_ev": 0.43, "notes_on_hse06": ["Here the spin changes on the atoms beside the Pd, and hardly on the Pd itself."]}, {"charges": "0/−1", "above_valence_edge_in_hse06_ev": 2.45, "below_conduction_edge_in_hse06_ev": 1.74, "above_valence_edge_in_r2scan_ev": 1.73}, {"charges": "−1/−2", "above_valence_edge_in_hse06_ev": 1.2, "below_conduction_edge_in_hse06_ev": 2.99, "above_valence_edge_in_r2scan_ev": 0.74}, {"charges": "−2/−3", "above_valence_edge_in_hse06_ev": 2.98, "below_conduction_edge_in_hse06_ev": 1.21, "above_valence_edge_in_r2scan_ev": 2.28}, {"charges": "−3/−4", "above_valence_edge_in_hse06_ev": 4.2, "below_conduction_edge_in_hse06_ev": -0.02, "above_valence_edge_in_r2scan_ev": 3.07, "notes_on_hse06": ["Here it lies above the conduction edge, so charge −4 is at best metastable."]}, {"charges": "0/−2", "above_valence_edge_in_hse06_ev": 1.82, "below_conduction_edge_in_hse06_ev": 2.36, "above_valence_edge_in_r2scan_ev": 1.24}], "vertical_levels": [{"from_charge": "+1", "to_charge": "0", "above_valence_edge_in_hse06_ev": 2.66, "below_conduction_edge_in_hse06_ev": 1.53}, {"from_charge": "0", "to_charge": "−1", "above_valence_edge_in_hse06_ev": 3.67, "below_conduction_edge_in_hse06_ev": 0.51}, {"from_charge": "−1", "to_charge": "0", "above_valence_edge_in_hse06_ev": 0.68, "below_conduction_edge_in_hse06_ev": 3.51}, {"from_charge": "−1", "to_charge": "−2", "above_valence_edge_in_hse06_ev": 3.44, "below_conduction_edge_in_hse06_ev": 0.74}, {"from_charge": "−2", "to_charge": "−1", "above_valence_edge_in_hse06_ev": 0.37, "below_conduction_edge_in_hse06_ev": 3.81}, {"from_charge": "−2", "to_charge": "−3", "above_valence_edge_in_hse06_ev": 4.04, "below_conduction_edge_in_hse06_ev": 0.14}, {"from_charge": "−3", "to_charge": "−2", "above_valence_edge_in_hse06_ev": 1.65, "below_conduction_edge_in_hse06_ev": 2.54}, {"from_charge": "−4", "to_charge": "−3", "above_valence_edge_in_hse06_ev": 3.6, "below_conduction_edge_in_hse06_ev": 0.59}], "u_by_charge_in_hse06_ev": {"−1": -1.25, "−2": 1.78, "−3": 1.23}, "states_in_hse06": [{"charge": "+1", "unpaired_electrons": 1, "carriers": "on or beside the defect", "lowest_of_the_charges_tried_at_fermi_levels": "below 1.15 eV", "formation_energy_in_r2scan_ev": 8.97, "correction_included_in_hse06_ev": 0.08, "bonds_of_the_added_Pd": "O at 1.94, O at 1.94, O at 1.96, O at 1.96, O at 1.97, O at 1.99 Å", "atoms_with_most_spin": [{"atom": "O57", "spin": 0.9, "from_the_added_atom_angstrom": 1.9, "bonds": "Pd at 1.94, Ti at 2.05 Å"}], "other_minima": [{"uncorrected_energy_over_this_in_hse06_ev": 0.41, "unpaired_electrons": 1}], "unpaired_electrons_tried_in_either_method": [1, 3, 5], "starts": {"HSE06": 3, "r²SCAN": 18}, "largest_force_ev_per_angstrom": 0.024, "relaxed_positions_of_atoms_that_moved_over_0.15_angstrom": {"O30": [10.23, 8.95, 3.42], "O57": [8.4, 10.11, 4.72], "Ti79": [5.47, 1.99, 4.57], "Ti89": [1.05, 5.94, 4.39], "Ti98": [9.27, 8.26, 4.86], "Pd108": [7.56, 0.5, 3.61]}}, {"charge": "0", "unpaired_electrons": 0, "carriers": "on or beside the defect", "lowest_of_the_charges_tried_at_fermi_levels": "above 1.15 eV and below 1.82 eV", "formation_energy_in_r2scan_ev": 9.4, "bonds_of_the_added_Pd": "O at 1.94, O at 1.96, O at 1.96, O at 1.97, O at 1.98, O at 1.99 Å", "unpaired_electrons_tried_in_either_method": [0, 2, 4], "starts": {"HSE06": 1, "r²SCAN": 21}, "largest_force_ev_per_angstrom": 0.041, "relaxed_positions_of_atoms_that_moved_over_0.15_angstrom": {"Pd108": [7.61, 0.49, 3.64]}}, {"charge": "−1", "unpaired_electrons": 1, "carriers": "on or beside the defect", "formation_energy_in_r2scan_ev": 11.13, "correction_included_in_hse06_ev": -0.05, "bonds_of_the_added_Pd": "O at 1.96, O at 1.98, O at 1.98, O at 2.00, O at 2.23, O at 2.40 Å", "atoms_with_most_spin": [{"atom": "Pd108", "spin": 0.64}, {"atom": "O25", "spin": 0.15, "from_the_added_atom_angstrom": 2.2, "bonds": "Ti at 1.92, Ti at 2.03, Ti at 2.10, Pd at 2.23 Å"}, {"atom": "O16", "spin": 0.1, "from_the_added_atom_angstrom": 2.4, "bonds": "Ti at 1.87, Ti at 1.93, Pd at 2.40 Å"}], "other_minima": [{"uncorrected_energy_over_this_in_hse06_ev": 0.1, "unpaired_electrons": 1}], "unpaired_electrons_tried_in_either_method": [1, 3], "starts": {"HSE06": 2, "r²SCAN": 21}, "largest_force_ev_per_angstrom": 0.03, "relaxed_positions_of_atoms_that_moved_over_0.15_angstrom": {"O1": [0.05, 3.05, 7.99], "O2": [9.43, 5.12, 8.88], "O14": [7.83, 3.56, 0.7], "O15": [0.57, 0.7, 4.49], "O16": [9.18, 1.71, 2.51], "O17": [7.23, 1.58, 5.23], "O19": [4.85, 2.87, 0.65], "O21": [1.59, 2.84, 5.08], "O25": [5.32, 10.84, 4.32], "O26": [4.71, 3.59, 3.74], "O27": [5.98, 5.22, 1.46], "O28": [6.5, 0.83, 0.3], "O31": [8.63, 1.56, 9.94], "O46": [0.42, 5.19, 6.22], "O56": [6.56, 1.81, 2.82], "O58": [3.43, 1.59, 4.09], "O64": [5.13, 8.76, 2.71], "O66": [0.24, 3.17, 0.32], "O68": [7.81, 4.19, 4.2], "O69": [9.59, 2.6, 5.36], "O70": [4.87, 1.23, 6.24], "Ti75": [2.07, 0.79, 5.34], "Ti79": [5.43, 1.97, 4.48], "Ti80": [7.7, 1.92, 1.29], "Ti87": [-0.14, 2.38, 3.94], "Ti90": [4.97, 10.29, 6.13], "Ti93": [9.46, 3.17, 9.07], "Ti94": [3.88, 10.03, 3.15], "Ti95": [9.83, 5.96, 7.17], "Ti99": [4.68, 1.21, 0.08], "Ti101": [1.45, 3.62, 6.9], "Ti107": [6.14, 9.83, 1.08], "Pd108": [7.61, 0.37, 3.73]}}, {"charge": "−2", "unpaired_electrons": 0, "carriers": "on or beside the defect", "lowest_of_the_charges_tried_at_fermi_levels": "above 1.82 eV and below 2.98 eV", "formation_energy_in_r2scan_ev": 11.88, "correction_included_in_hse06_ev": -0.19, "bonds_of_the_added_Pd": "O at 1.94, O at 2.04, O at 2.05, O at 2.11 Å", "other_minima": [{"uncorrected_energy_over_this_in_hse06_ev": 0.17, "unpaired_electrons": 0}], "unpaired_electrons_tried_in_either_method": [0, 2], "starts": {"HSE06": 2, "r²SCAN": 30}, "largest_force_ev_per_angstrom": 0.037, "relaxed_positions_of_atoms_that_moved_over_0.15_angstrom": {"O1": [-0.13, 3.24, 7.93], "O2": [9.41, 5.0, 9.16], "O3": [4.76, -0.15, 1.64], "O4": [3.0, 3.49, 7.02], "O5": [1.25, 2.41, 2.37], "O6": [7.86, 3.13, 7.89], "O7": [10.28, 7.27, 6.65], "O8": [0.24, 7.36, 9.07], "O9": [1.57, 9.84, 8.94], "O10": [1.13, 9.6, 6.44], "O12": [5.79, 6.08, 4.02], "O13": [5.37, 3.66, 8.7], "O14": [8.0, 3.44, 0.36], "O15": [-0.31, 0.67, 4.93], "O16": [9.22, 1.92, 2.44], "O18": [1.47, 5.88, 0.39], "O19": [4.45, 2.82, 0.61], "O20": [10.58, -0.31, 1.04], "O21": [1.7, 2.41, 4.9], "O23": [0.4, 4.25, 3.53], "O24": [9.58, 9.62, 9.14], "O25": [5.25, 10.89, 4.23], "O26": [4.82, 3.48, 4.04], "O27": [6.01, 5.08, 1.23], "O28": [6.36, 1.06, 0.04], "O29": [2.82, 4.2, 2.02], "O30": [10.12, 8.92, 3.67], "O31": [8.76, 1.38, 10.08], "O32": [7.73, 10.63, 1.52], "O34": [5.93, 7.79, 0.47], "O36": [2.52, 9.02, 2.47], "O37": [0.53, 1.34, 9.43], "O38": [1.48, 11.0, 3.47], "O39": [7.66, 7.59, 5.12], "O40": [1.32, 5.19, 8.3], "O42": [3.64, 5.38, 9.82], "O44": [9.75, 6.38, 4.27], "O45": [8.57, 5.08, 6.6], "O46": [0.68, 4.97, 6.06], "O47": [3.79, 1.49, 8.8], "O48": [7.16, 9.63, 9.96], "O50": [1.57, 1.19, 7.03], "O51": [6.59, 9.96, 6.46], "O52": [3.05, 4.93, 4.68], "O53": [3.05, 10.26, 5.1], "O54": [6.81, 5.76, 9.43], "O55": [5.74, 6.05, 6.69], "O56": [6.54, 2.0, 2.57], "O57": [9.27, 9.43, 6.49], "O58": [3.73, 1.58, 3.31], "O60": [1.94, 7.41, 5.08], "O61": [7.69, 7.7, 7.8], "O62": [5.85, 3.72, 6.29], "O63": [0.47, 8.18, 1.24], "O64": [5.91, 8.75, 2.64], "O65": [2.81, 7.95, 10.34], "O66": [0.33, 3.26, 0.28], "O67": [2.57, 0.79, 0.34], "O68": [7.73, 4.2, 4.31], "O69": [9.82, 2.83, 5.35], "O70": [4.87, 1.34, 6.15], "O71": [1.45, 6.28, 2.74], "O72": [4.0, 6.53, 1.91], "Ti73": [6.61, 4.63, 7.91], "Ti74": [7.78, 5.23, 0.58], "Ti75": [1.42, 0.24, 5.4], "Ti76": [6.94, 7.81, 9.43], "Ti77": [10.16, 6.8, 10.66], "Ti78": [2.43, 7.41, 1.54], "Ti79": [5.78, 1.77, 4.17], "Ti80": [7.69, 1.73, 1.23], "Ti82": [4.87, 5.01, 5.13], "Ti83": [11.22, 9.44, 2.4], "Ti84": [7.9, 5.94, 4.08], "Ti85": [0.95, 1.45, 0.72], "Ti87": [-0.13, 2.32, 3.8], "Ti89": [0.99, 5.96, 4.45], "Ti90": [4.89, 10.45, 6.07], "Ti91": [4.48, 2.64, 7.45], "Ti93": [9.38, 3.15, 9.21], "Ti94": [3.48, 10.74, 3.26], "Ti95": [10.19, 5.57, 7.5], "Ti98": [9.43, 8.13, 5.22], "Ti99": [4.58, 1.11, 0.09], "Ti100": [2.23, 6.36, 9.22], "Ti101": [1.18, 3.29, 6.62], "Ti102": [0.02, 9.01, 8.08], "Ti103": [8.86, -0.37, 10.36], "Ti104": [2.02, 0.64, 8.79], "Ti106": [5.79, 7.03, 2.19], "Ti107": [6.07, 9.73, 1.01], "Pd108": [8.44, -0.02, 5.67]}}, {"charge": "−3", "unpaired_electrons": 1, "carriers": "on or beside the defect", "lowest_of_the_charges_tried_at_fermi_levels": "above 2.98 eV", "formation_energy_in_r2scan_ev": 14.16, "correction_included_in_hse06_ev": -0.13, "bonds_of_the_added_Pd": "O at 2.03, O at 2.08, O at 2.23 Å", "atoms_with_most_spin": [{"atom": "Pd108", "spin": 0.77}], "other_minima": [{"uncorrected_energy_over_this_in_hse06_ev": 0.09, "unpaired_electrons": 1}], "unpaired_electrons_tried_in_either_method": [1, 3], "starts": {"HSE06": 2, "r²SCAN": 33}, "largest_force_ev_per_angstrom": 0.018, "relaxed_positions_of_atoms_that_moved_over_0.15_angstrom": {"O1": [-0.03, 3.17, 8.04], "O2": [9.52, 5.01, 9.19], "O3": [4.72, -0.13, 1.56], "O4": [3.18, 3.6, 7.11], "O5": [1.29, 2.52, 2.49], "O6": [7.95, 3.14, 7.88], "O7": [10.24, 7.32, 6.62], "O8": [0.31, 7.29, 9.0], "O9": [1.66, 9.86, 9.02], "O10": [1.19, 9.7, 6.54], "O11": [4.51, 10.14, 10.03], "O12": [5.81, 6.17, 3.99], "O13": [5.53, 3.6, 8.72], "O14": [8.02, 3.45, 0.41], "O15": [0.19, 0.68, 4.67], "O16": [9.27, 1.87, 2.48], "O17": [7.25, 1.78, 5.14], "O19": [4.56, 2.86, 0.61], "O20": [10.48, -0.41, 1.0], "O21": [1.8, 2.63, 5.04], "O22": [5.32, 8.11, 8.38], "O24": [9.62, 9.54, 9.11], "O25": [5.23, 10.85, 4.17], "O26": [4.9, 3.51, 4.03], "O27": [6.03, 5.11, 1.24], "O28": [6.39, 0.97, 0.05], "O29": [2.88, 4.2, 2.04], "O30": [10.22, 9.0, 3.67], "O31": [8.67, 1.42, 10.02], "O32": [7.77, 10.62, 1.46], "O34": [5.96, 7.82, 0.43], "O35": [7.69, 6.45, 2.3], "O36": [2.54, 8.86, 2.53], "O38": [1.66, 11.09, 2.6], "O40": [1.4, 5.11, 8.18], "O42": [3.67, 5.35, 9.78], "O45": [8.54, 5.15, 6.71], "O46": [0.56, 4.99, 6.03], "O48": [7.2, 9.65, 9.88], "O50": [1.62, 1.37, 7.2], "O51": [6.43, 9.87, 6.53], "O52": [3.17, 4.99, 4.73], "O53": [2.88, 10.34, 4.95], "O54": [6.84, 5.77, 9.43], "O55": [5.72, 6.06, 6.68], "O56": [6.56, 1.97, 2.52], "O57": [9.35, 9.53, 6.51], "O58": [3.73, 1.6, 3.37], "O59": [4.54, 8.41, 5.67], "O61": [7.66, 7.71, 7.76], "O62": [5.93, 3.74, 6.31], "O63": [0.51, 8.11, 1.16], "O64": [5.91, 8.81, 2.57], "O66": [0.35, 3.15, 0.38], "O67": [2.65, 0.98, 0.24], "O68": [7.78, 4.34, 4.36], "O69": [9.71, 2.71, 5.41], "O70": [4.81, 1.34, 6.09], "O71": [1.45, 6.22, 2.73], "O72": [4.04, 6.51, 1.87], "Ti73": [6.67, 4.67, 7.91], "Ti74": [7.79, 5.24, 0.6], "Ti75": [1.64, 0.42, 5.61], "Ti76": [6.94, 7.83, 9.4], "Ti77": [10.16, 6.69, 10.57], "Ti79": [5.71, 1.74, 4.09], "Ti80": [7.78, 1.7, 1.25], "Ti82": [4.95, 5.06, 5.14], "Ti83": [11.24, 9.34, 2.27], "Ti84": [7.85, 6.06, 4.06], "Ti87": [-0.12, 2.4, 3.9], "Ti90": [4.84, 10.42, 5.98], "Ti93": [9.45, 3.12, 9.26], "Ti94": [3.45, 10.73, 3.1], "Ti95": [10.16, 5.62, 7.46], "Ti97": [3.0, 3.32, 3.69], "Ti98": [9.4, 8.29, 5.21], "Ti99": [4.65, 1.17, 0.0], "Ti101": [1.35, 3.48, 6.82], "Ti102": [0.07, 9.01, 8.03], "Ti103": [8.92, -0.33, 10.24], "Ti106": [5.8, 7.09, 2.16], "Ti107": [6.12, 9.79, 0.92], "Pd108": [8.36, 0.13, 5.77]}}, {"charge": "−4", "unpaired_electrons": 0, "carriers": "on or beside the defect", "formation_energy_in_r2scan_ev": 17.23, "correction_included_in_hse06_ev": 0.04, "bonds_of_the_added_Pd": "O at 2.03, O at 2.06, O at 2.41 Å", "other_minima": [{"uncorrected_energy_over_this_in_hse06_ev": -0.48, "unpaired_electrons": 2, "carriers": "some trapped elsewhere in the film"}], "unpaired_electrons_tried_in_either_method": [0, 2], "starts": {"HSE06": 5, "r²SCAN": 28}, "largest_force_ev_per_angstrom": 0.029, "relaxed_positions_of_atoms_that_moved_over_0.15_angstrom": {"O1": [-0.02, 3.18, 8.02], "O2": [9.53, 5.0, 9.2], "O3": [4.72, -0.13, 1.55], "O4": [3.18, 3.6, 7.12], "O5": [1.3, 2.53, 2.49], "O6": [7.96, 3.14, 7.91], "O7": [10.19, 7.36, 6.63], "O8": [0.3, 7.29, 9.01], "O9": [1.64, 9.87, 9.01], "O10": [1.16, 9.67, 6.52], "O11": [4.5, 10.14, 10.03], "O12": [5.81, 6.19, 4.01], "O13": [5.53, 3.59, 8.73], "O14": [8.01, 3.46, 0.43], "O15": [0.33, 0.7, 4.57], "O16": [9.26, 1.88, 2.47], "O17": [7.27, 1.81, 5.12], "O18": [1.5, 5.8, 0.36], "O19": [4.56, 2.86, 0.61], "O20": [10.47, -0.4, 1.0], "O24": [9.6, 9.51, 9.18], "O25": [5.23, 10.82, 4.18], "O26": [4.94, 3.5, 4.04], "O27": [6.03, 5.11, 1.26], "O28": [6.4, 0.97, 0.04], "O29": [2.89, 4.21, 2.06], "O30": [10.22, 9.03, 3.67], "O31": [8.68, 1.43, 10.04], "O32": [7.76, 10.6, 1.47], "O33": [3.61, 9.99, 7.39], "O34": [5.95, 7.82, 0.45], "O35": [7.68, 6.45, 2.32], "O36": [2.54, 8.85, 2.55], "O37": [0.42, 1.16, 9.62], "O38": [1.69, 11.09, 2.53], "O40": [1.4, 5.11, 8.18], "O42": [3.66, 5.35, 9.79], "O45": [8.54, 5.15, 6.74], "O46": [0.56, 5.03, 6.03], "O48": [7.17, 9.64, 9.89], "O50": [1.64, 1.39, 7.19], "O51": [6.35, 9.8, 6.62], "O52": [3.22, 5.0, 4.74], "O53": [2.89, 10.31, 4.94], "O54": [6.84, 5.76, 9.45], "O55": [5.71, 6.02, 6.71], "O56": [6.55, 1.95, 2.51], "O57": [9.32, 9.6, 6.58], "O58": [3.73, 1.59, 3.39], "O59": [4.51, 8.36, 5.66], "O61": [7.64, 7.69, 7.78], "O62": [5.95, 3.71, 6.33], "O63": [0.5, 8.12, 1.18], "O64": [5.9, 8.81, 2.58], "O65": [2.82, 7.9, 10.3], "O66": [0.36, 3.16, 0.38], "O67": [2.65, 1.01, 0.21], "O68": [7.79, 4.36, 4.4], "O69": [9.78, 2.75, 5.4], "O70": [4.83, 1.32, 6.09], "O71": [1.45, 6.22, 2.73], "O72": [4.03, 6.52, 1.88], "Ti73": [6.68, 4.67, 7.92], "Ti74": [7.79, 5.24, 0.62], "Ti75": [1.67, 0.39, 5.63], "Ti76": [6.92, 7.81, 9.4], "Ti77": [10.15, 6.69, 10.57], "Ti79": [5.73, 1.71, 4.11], "Ti80": [7.79, 1.71, 1.27], "Ti82": [4.98, 5.04, 5.16], "Ti83": [11.23, 9.36, 2.27], "Ti84": [7.84, 6.08, 4.09], "Ti87": [-0.11, 2.41, 3.89], "Ti90": [4.82, 10.39, 5.98], "Ti93": [9.46, 3.12, 9.25], "Ti94": [3.46, 10.73, 3.1], "Ti95": [10.15, 5.64, 7.46], "Ti97": [3.04, 3.33, 3.7], "Ti98": [9.38, 8.39, 5.25], "Ti99": [4.66, 1.17, -0.01], "Ti100": [2.24, 6.31, 9.19], "Ti101": [1.35, 3.51, 6.81], "Ti102": [0.02, 9.03, 8.02], "Ti103": [8.9, -0.33, 10.25], "Ti106": [5.8, 7.09, 2.17], "Ti107": [6.11, 9.78, 0.93], "Pd108": [8.38, 0.25, 5.89]}}]}